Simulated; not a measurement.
{"formula": "La6AsS5", "space_group": "C2/m", "property": "orbital make-up of the electronic states", "method": {"name": "r²SCAN+rVV10, with Löwdin's projections of the states", "program": "our DFT code", "known_error": "In our tests on 61 crystals, our DFT code and VASP agreed within 0.05 eV on a centre and 1 point on a share nine times in ten, but another choice of orbitals often changes a share by 10 to 60% of itself, and typically moves a centre by 0.1 eV, or by 0.3 for an early metal's d and 0.7 for a metal's p."}, "notes": ["Our DFT code projects the states on free atoms' orbitals, made orthogonal by Löwdin's method, and our own script averages over energy, so counts and shares are approximate.", "A shell's centre is the mean energy of the middle 80% of its filled states, over all its element's atoms, and its marks are the means around their 10% and 90% points. Its count includes its share of the bonds, so a formally empty shell has one too.", "Energies are from the Fermi level, and states are counted down to −12 eV, or −17 for La 5d, As 4s, As 4p and S 3p. A shell may have gaps between its marks, so its centre is a mean and needn't be a level. Weight in a distant band can pull a mark far out, and the centre too.", "Densities of states are of both spins, and are converged to about 5%, except beside narrow peaks and in dips. Those at the Fermi level are averaged over about 0.1 eV, so beside a steep edge they take in its tail.", "The rest of the states lies in shells that aren't named, such as most elements' outer s, or in no orbital, as between the atoms. Most metals' empty p shells aren't projected on, so their neighbours' counts and shares take in part of that weight.", "The d shell of La is wide enough to take in part of the neighbours' states, so its weight in the filled states and at the Fermi level can be too high.", "The f shell of La is empty in the free atom, so its count is mixed in from other states, and its weight in the filled states and at the Fermi level depends much on the projection."], "values": {"filled_shells": {"La 5d": {"electrons_per_atom": 2.0, "centre_eV": null, "lower_mark_eV": null, "upper_mark_eV": -0.3}, "La 4f": {"electrons_per_atom": 0.2, "centre_eV": -2.45, "lower_mark_eV": -4.9, "upper_mark_eV": -0.1}, "As 4s": {"electrons_per_atom": 1.4, "centre_eV": -10.69, "lower_mark_eV": -10.7, "upper_mark_eV": -10.6}, "As 4p": {"electrons_per_atom": 3.7, "centre_eV": -2.72, "lower_mark_eV": -3.5, "upper_mark_eV": -2.5}, "S 3p": {"electrons_per_atom": 4.5, "centre_eV": -4.6, "lower_mark_eV": -5.4, "upper_mark_eV": -3.9}}, "states_at_the_fermi_level_per_eV_per_atom": 0.48, "mean_states_per_eV_per_atom_in_ranges_from_the_fermi_level": {"−1.5 to 0 eV": 0.27, "−0.3 to 0 eV": 0.42, "0 to 0.3 eV": 0.58, "0 to 1.5 eV": 0.83}, "shares_at_the_fermi_level_percent": {"La 5d": 71, "La 4f": 17, "S 3p": 5, "As 4p": 2, "the rest": 5}, "states_at_the_fermi_level_per_eV_per_atom_of_its_element": {"La 5d": 0.69, "La 4f": 0.16, "As 4s": 0.001, "As 4p": 0.1, "S 3p": 0.055}}, "structure": {"cell": {"a": 7.251, "b": 12.559, "c": 7.252, "beta": 109.5}, "sites": [["La", "4i", 0.252, 0, 0.7479], ["La", "8j", 0.2478, 0.332, 0.7473], ["As", "2a", 0, 0, 0], ["S", "2d", 0, 0.5, 0.5], ["S", "4g", 0, 0.333, 0], ["S", "4h", 0, 0.165, 0.5]], "relaxed_in": "r²SCAN+rVV10", "starting_structure": "a calculated one from the Alexandria database"}, "ground_state": {"method": "r²SCAN+rVV10", "program": "our DFT code", "energy_above_hull_meV_per_atom": 1, "magnetic_order": "none"}, "notes_on_the_results": {"notes": ["Part of La 5d lies far down, among the s bands, which pull its lower mark down to −9.5 eV, and can pull its centre too, which comes out at −3.38 eV, so neither is given as a value.", "Within 1.5 eV of the Fermi level the density of states, per eV and atom and averaged over about 0.1 eV, is highest (2.28) at the upper end of that range. Within 1.5 eV of the Fermi level it is lowest (0.089) at the lower end of that range."]}, "run_times": {"this_property": ["Our DFT code, r²SCAN+rVV10 single point with density of states (12 atoms, 180 k-points, 1,210-point k-mesh for the density of states): 57 s on 16 vCPUs (AMD EPYC)."]}}